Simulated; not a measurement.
{"formula": "TiSnGeO6", "space_group": "P-31c", "property": "band gap", "method": {"name": "HSE06, without phonons or spin–orbit coupling, but for the values that name the coupling", "program": "dft"}, "notes": ["HSE06's band edges were sought on its k-mesh, at points where the ground state's bands lie at or near their edges, and where its own levels pointed to a narrower gap. So a place that symmetry doesn't fix is usually taken from those bands, and is only rough.", "The change that spin–orbit coupling makes to the gap is from HSE06 made self-consistent with it.", "Coordinates of k are in the reciprocal axes of the conventional cell."], "values": {"band_gap_eV": 4.09, "gap_type": "indirect", "valence_top_at": "near k = (0.11, 0.04, 0)", "conduction_bottom_at": "near k = (0.33, 0.33, 0.4)", "least_direct_gap_eV": 4.39, "least_direct_gap_at": "near k = (0.67, −0.33, 0.47)", "band_gap_with_spin_orbit_eV": 4.09, "least_direct_gap_with_spin_orbit_eV": 4.39}, "structure": {"cell": {"a": 4.95, "c": 8.871}, "sites": [["Ti", "2c", "1/3", "2/3", 0.25], ["Sn", "2b", 0, 0, 0], ["Ge", "2d", "2/3", "1/3", 0.25], ["O", "12i", 0.0093, 0.3528, 0.6331]], "relaxed_in": "r²SCAN", "starting_structure": "a calculated one from the Alexandria database"}, "ground_state": {"method": "r²SCAN", "program": "dft", "energy_above_hull_meV_per_atom": 63, "band_gap_eV": 2.92, "band_gap_with_spin_orbit_eV": 2.92, "magnetic_order": "none"}, "notes_on_the_results": {"on_the_method": {"known_error": "In our tests on 35 oxides of early transition metals to which it gave over 4 eV, HSE06's gap was always wider than the measured one, mostly an edge of absorption, by 1.0 eV on average."}}, "run_times": {"this_property": ["HSE06 single point with band energies, 2 runs (18 atoms): 25 s (32 k-points, bands at 3 k-points) and 34 s (75 k-points, bands at 6 k-points) on 16 vCPUs (AMD EPYC).", "HSE06+SOC single point with band energies (18 atoms, 32 k-points, bands at 3 k-points): 3.1 min on 16 vCPUs (AMD EPYC).", "Together these used 65 vCPU-minutes."]}}